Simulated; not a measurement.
{"title": "Ligand's removal by adsorbed hydrogen, on bare W(110): first HNMe₂ dissociates at a bond to H; and in this step the two parts join again and leave", "sort": "ligand's removal by adsorbed hydrogen", "process": "Steps of this sort occur in the reducing step of a metal's deposition. These molecules and this surface are one of many combinations that were calculated for comparison, and need not be a working process.", "equation": "NMe₂* + H* → HNMe₂", "notation": "A star marks what is bound to the surface.", "surface": "bare W(110), carrying the product of HNMe₂ → NMe₂* + H*", "molecules": ["HNMe₂, dimethylamine"], "series": [{"series": "on several surfaces: first HNMe₂ dissociates at a bond to H; and in this step the two parts join again and leave", "what_changes": "the surface", "here": "bare W(110)"}, {"series": "on bare W(110): first HL dissociates at a bond to H; and in this step the two parts join again and leave", "what_changes": "the ligand L", "here": "NMe₂"}], "method": {"slab": "The slab was cut from the bulk crystal, with 4 atomic layers. The lowest 2 are held at the bulk's places. The cell has r²SCAN+rVV10's own lattice constants. For this record DFT relaxed all but the 32 held atoms of the slab's 74 (W₆₄C₂H₇N), in a periodic cell of 10.95 by 10.95 Å at 109° (1.13 nm²) that is 22.5 Å high.", "dft": "Plane-wave PAW DFT in our DFT code, with a cutoff of 510 eV (around which the plane waves fade out), a 3×3 mesh of k-points centred on Γ, Gaussian smearing of 0.2 eV and a dipole correction. Each gas is one molecule in a box, at the same cutoff. Structures were converged on r²SCAN+rVV10's own forces, to 0.03 eV/Å unless a doubt says otherwise, by our optimiser, in which a learned potential only chooses the next point. Each energy is then a single point with a search for lower electronic states, magnetic ones included. The values in rev-vdW-DF2 and RPBE are such single points on r²SCAN+rVV10's structures, and not those methods' own minima or saddles. RPBE has no dispersion term, so can put a state that dispersion binds, as it does a large adsorbed molecule, far too high.", "search": "Paths were searched with the potential PET-MAD (PET-MAD-S 1.6, learned from r²SCAN without spin), with D3(BJ) added. From 1 choice of reacting atoms it relaxed 195 poses with the bonds half made, tried to climb from 7 of them to saddles, and drove the bonds from 20 other starts, and found 27 paths, repeats included. A second learned potential made 120 further searches for saddles. 4 of the lowest paths were then tried in DFT. The record gives one that runs downhill from the gas if there is one, and otherwise the lowest, preferring those without side reactions. Each saddle has a negative curvature in DFT, and was followed down on both sides. A lower path, or another reaction altogether, may exist.", "zero_point_terms": "They are harmonic, from the vibrations of 14 atoms at and around the reacting bonds, with all the others held. Each is for r²SCAN+rVV10's own states, and needn't suit a method whose value is between others.", "warnings": "The optimiser's points go through the program's interface for dynamics, which can warn of a trajectory's energy whenever the search jumps to an unrelated structure. A real change of electronic state at a given structure shows against its single point, and is then listed as a doubt."}, "known_errors": ["Too few measurements were found to check this sort of step. Against the barrier to H₂'s desorption from Cu(111), derived from experiments, r²SCAN+rVV10 was 0.10 eV too high (11% of its size). On the same structures the error was 0.01 eV (1%) in rev-vdW-DF2, 0.01 eV (1%) in RPBE.", "In 97 random steps of this kind, searched with one potential, a second search with twice the tries found a path more than 0.1 eV lower, or one with no barrier, in 16, where barriers averaged 0.9 eV. Three slower ones hadn't ended, and neither search can find a mechanism that wasn't among its routes.", "On our structures, mostly of non-metals, VASP's single points repeated 133 of r²SCAN+rVV10's barriers to 0.008 eV on average (1% of their mean size), and 159 reaction energies to 0.012 eV (1%). A finer k-mesh moved such values by under 0.01 eV on average (under 1%), and by 0.17 eV at most.", "Energies are electronic ones, extrapolated to no smearing, with no zero-point, thermal or entropy terms and no spin–orbit coupling. They hold for this slab and coverage, and the slab's size wasn't varied for this case."], "reacting_bonds": {"site_and_mechanism": "from neighbouring sites", "bonds_to_form": ["H71–N66"], "bonds_free_to_break_or_stay": ["H71–W49", "H71–W52", "H71–W64", "N66–W60", "N66–W64"]}, "outcome": "One saddle was found on the path. The path's largest rise is from the surface before the step to the products apart.", "values": [{"quantity": "barrier", "definition": "The energy of the saddle less that of the surface before the step.", "eV": {"r²SCAN+rVV10": 1.74, "rev-vdW-DF2": 1.57, "RPBE": 1.39}, "agreement": "The slab's 2 methods with dispersion span 0.17 eV, or 10% of r²SCAN+rVV10's value.", "zero_point_term_to_add_eV": {"r²SCAN+rVV10": -0.05}}, {"quantity": "reverse barrier", "definition": "The energy of the saddle less that of the path's end.", "eV": {"r²SCAN+rVV10": 0.85, "rev-vdW-DF2": 0.81, "RPBE": 0.89}, "agreement": "The slab's 2 methods with dispersion span 0.04 eV, or 5% of r²SCAN+rVV10's value.", "zero_point_term_to_add_eV": {"r²SCAN+rVV10": -0.26}}, {"quantity": "largest rise", "definition": "Each method's own largest rise from one state to a later one, between the reactants and the products, among the states that it calculated. In r²SCAN+rVV10 it's from the surface before the step to the products apart.", "eV": {"r²SCAN+rVV10": 2.45, "rev-vdW-DF2": 2.15, "RPBE": 1.39}, "agreement": "The slab's 2 methods with dispersion span 0.30 eV, or 12% of r²SCAN+rVV10's value.", "zero_point_term_to_add_eV": {"r²SCAN+rVV10": 0.14}}, {"quantity": "reaction energy", "definition": "The energy of the products apart less that of the surface before the step. It's negative where the step releases energy. The surface after was relaxed from this path's end, and may not be in its lowest form.", "eV": {"r²SCAN+rVV10": 2.45, "rev-vdW-DF2": 2.15, "RPBE": 1.04}, "agreement": "The slab's 2 methods with dispersion agree on the sign, and span 0.30 eV, or 12% of r²SCAN+rVV10's value. RPBE, without dispersion, has the same sign as r²SCAN+rVV10.", "zero_point_term_to_add_eV": {"r²SCAN+rVV10": 0.14}}, {"quantity": "reaction energy before anything leaves", "definition": "The energy of the path's end less that of the surface before the step.", "eV": {"r²SCAN+rVV10": 0.88, "rev-vdW-DF2": 0.76, "RPBE": 0.5}, "agreement": "The slab's 2 methods with dispersion agree on the sign, and span 0.12 eV, or 14% of r²SCAN+rVV10's value. RPBE, without dispersion, has the same sign as r²SCAN+rVV10.", "zero_point_term_to_add_eV": {"r²SCAN+rVV10": 0.21}}, {"quantity": "desorption energy of what leaves", "definition": "The energy of the products apart less that of the path's end. It includes the surface's relaxation afterwards, and no barrier to it was searched for.", "eV": {"r²SCAN+rVV10": 1.56, "rev-vdW-DF2": 1.4, "RPBE": 0.54}, "agreement": "The slab's 2 methods with dispersion agree on the sign, and span 0.16 eV, or 10% of r²SCAN+rVV10's value. RPBE, without dispersion, has the same sign as r²SCAN+rVV10.", "zero_point_term_to_add_eV": {"r²SCAN+rVV10": -0.07}}], "rate_constants": {"about": "log₁₀ of rates in s⁻¹ over one saddle at one site, by harmonic transition-state theory. Each takes its method's energies, and r²SCAN+rVV10's quantum vibrations of the atoms that the zero-point terms cover, with those under 50 cm⁻¹ raised to that. The spread is that of the methods with dispersion. It isn't the whole error, since tunnelling, other paths, anharmonic motion and the other atoms' entropy are left out. None is given where a barrier is too low for the theory, or from a molecule that the method binds by under 3kT. They haven't been checked against measurements, and aren't rates of growth or etching.", "tables": [{"of": "From the surface before the step over the saddle. The products lie above this saddle, so the whole step can be far slower.", "rates": [{"celsius": 100, "log10_per_second": {"r²SCAN+rVV10": -9.5, "rev-vdW-DF2": -7.2, "RPBE": -4.8}, "spread_in_decades": 2.3}, {"celsius": 200, "log10_per_second": {"r²SCAN+rVV10": -4.5, "rev-vdW-DF2": -2.7, "RPBE": -0.8}, "spread_in_decades": 1.8}, {"celsius": 300, "log10_per_second": {"r²SCAN+rVV10": -1.3, "rev-vdW-DF2": 0.2, "RPBE": 1.8}, "spread_in_decades": 1.5}, {"celsius": 400, "log10_per_second": {"r²SCAN+rVV10": 1.0, "rev-vdW-DF2": 2.2, "RPBE": 3.6}, "spread_in_decades": 1.2}]}, {"of": "Backwards from the path's end over the saddle. The molecule can desorb instead, so this doesn't rank gases by how readily they react.", "rates": [{"celsius": 100, "log10_per_second": {"r²SCAN+rVV10": 4.9, "rev-vdW-DF2": 5.5, "RPBE": 4.3}, "spread_in_decades": 0.6}, {"celsius": 200, "log10_per_second": {"r²SCAN+rVV10": 6.7, "rev-vdW-DF2": 7.1, "RPBE": 6.3}, "spread_in_decades": 0.4}, {"celsius": 300, "log10_per_second": {"r²SCAN+rVV10": 7.9, "rev-vdW-DF2": 8.3, "RPBE": 7.5}, "spread_in_decades": 0.4}, {"celsius": 400, "log10_per_second": {"r²SCAN+rVV10": 8.7, "rev-vdW-DF2": 9.1, "RPBE": 8.4}, "spread_in_decades": 0.4}]}]}, "notes": ["A separate search over sites and conformers found no product of this equation alone that lies more than 0.05 eV below this path's.", "rev-vdW-DF2's values are less sure, since the program warned of the path's end (density in vacuum).", "RPBE's values are less sure, since the program warned of the path's end (density in vacuum)."], "states": {"about": "All of these are r²SCAN+rVV10's, unless a key names another method. An atom's number is its place in the cell, and a bonded neighbour is any atom within about 1.3 times the sum of the covalent radii, which at a saddle can be a mere contact. Energies count from the surface before the step, with any arriving gas far away. An imaginary wavenumber is from DFT's curvature along a direction that the optimiser's model gave, so its size is a lower limit. Where a molecule has no bound empty level, its LUMO is a state of its box. A d band's centre is taken from 10 eV below the Fermi level to 5 eV above. The dipole is the whole cell's, and is positive where its positive end is on top.", "in_order": [{"state": "the surface before the step", "is": "a minimum", "energy_eV": 0.0, "lengths_Å": {"H71–N66": 3.06, "H71–W49": 2.06, "H71–W52": 1.91, "H71–W64": 2.04, "N66–W60": 2.2, "N66–W64": 2.2}, "bonded_neighbours_Å": {"W49": "H71 2.06, 10 W at 2.68 to 3.22", "W52": "H71 1.91, 10 W at 2.68 to 3.17", "W60": "N66 2.20, 10 W at 2.70 to 3.20", "W64": "H71 2.04, N66 2.20, 10 W at 2.70 to 3.22", "N66": "C67 1.47, C65 1.48, W60 2.20, W64 2.20", "H71": "W52 1.91, W64 2.04, W49 2.06"}, "bader_charges_e": {"W49": 0.07, "W52": 0.11, "W60": 0.27, "W64": 0.41, "N66": -1.2, "H71": -0.5}, "work_function_eV": 4.26, "d_band_centres_from_the_fermi_level_eV": {"W49": -0.36, "W52": -0.36, "W60": -0.24, "W64": -0.39}, "dipole_e_Å": 0.51}, {"state": "the path's start", "is": "a minimum", "energy_eV": 0.0, "lengths_Å": {"H71–N66": 3.06, "H71–W49": 2.06, "H71–W52": 1.91, "H71–W64": 2.04, "N66–W60": 2.2, "N66–W64": 2.2}}, {"state": "the saddle", "is": "a saddle", "energy_eV": 1.74, "lengths_Å": {"H71–N66": 1.44, "H71–W49": 2.61, "H71–W52": 2.19, "H71–W64": 1.98, "N66–W60": 3.64, "N66–W64": 2.11}, "angles_deg": {"W49–H71–N66": 132, "W52–H71–N66": 147, "W64–H71–N66": 74, "W60–N66–H71": 111, "W64–N66–H71": 65}, "imaginary_wavenumber_per_cm": 1342, "bonded_neighbours_Å": {"W49": "10 W at 2.66 to 3.20", "W52": "10 W at 2.66 to 3.20", "W60": "10 W at 2.66 to 3.20", "W64": "H71 1.98, N66 2.11, 10 W at 2.74 to 3.21", "N66": "C67 1.45, C65 1.45, W64 2.11", "H71": "W64 1.98"}, "bader_charges_e": {"W49": -0.03, "W52": 0.01, "W60": -0.07, "W64": 0.4, "N66": -1.13, "H71": -0.06}, "work_function_eV": 4.24, "dipole_e_Å": 0.52}, {"state": "the path's end", "is": "a minimum", "energy_eV": 0.88, "lengths_Å": {"H71–N66": 1.02, "H71–W49": 3.46, "H71–W52": 3.1, "H71–W64": 2.64, "N66–W60": 3.76, "N66–W64": 2.31}, "bonded_neighbours_Å": {"W49": "10 W at 2.66 to 3.18", "W52": "10 W at 2.65 to 3.19", "W60": "10 W at 2.66 to 3.19", "W64": "N66 2.31, 10 W at 2.74 to 3.20", "N66": "H71 1.02, C65 1.48, C67 1.48, W64 2.31", "H71": "N66 1.02"}, "bader_charges_e": {"W49": -0.1, "W52": -0.1, "W60": -0.07, "W64": 0.24, "N66": -1.1, "H71": 0.38}, "work_function_eV": 4.01, "dipole_e_Å": 0.67}, {"state": "the surface after the step", "is": "a minimum", "bonded_neighbours_Å": {"W49": "10 W at 2.68 to 3.16", "W52": "10 W at 2.68 to 3.16", "W60": "10 W at 2.68 to 3.16", "W64": "10 W at 2.68 to 3.16"}, "bader_charges_e": {"W49": -0.06, "W52": -0.06, "W60": -0.06, "W64": -0.06}, "work_function_eV": 4.99, "dipole_e_Å": 0.06}, {"state": "the leaving gas", "is": "a molecule of C₂H₇N", "lengths_Å": {"H71–N66": 1.01}, "bonded_neighbours_Å": {"N66": "H71 1.01, C67 1.45, C65 1.45", "H71": "N66 1.01"}, "bader_charges_e": {"N66": -1.03, "H71": 0.34}, "homo_lumo_gap_eV": {"r²SCAN+rVV10": 5.14}}]}, "structures": {"about": "Positions in Å of the reacting groups and the atoms that hold them, with the vacuum along +z. The slab is periodic in its plane, so two bonded atoms may be printed a cell apart. The minima and saddles are r²SCAN+rVV10's.", "the path's start": "W49 3.65 5.18 12.65; W52 4.55 2.57 12.66; W60 -0.90 2.62 12.73; W64 1.80 2.54 12.74; C65 0.39 1.44 15.38; N66 0.45 2.60 14.47; C67 0.51 3.78 15.36; H68 0.31 0.49 14.84; H69 1.30 1.37 15.98; H70 -0.48 1.52 16.04; H71 3.29 3.48 13.77; H72 0.60 4.73 14.80; H73 1.38 3.71 16.02; H74 -0.40 3.88 15.95", "the saddle": "W49 3.67 5.18 12.63; W52 4.58 2.61 12.63; W60 -0.93 2.57 12.63; W64 1.81 2.58 12.79; C65 2.11 1.60 15.75; N66 1.92 2.76 14.89; C67 1.51 3.94 15.62; H68 2.79 0.89 15.26; H69 2.55 1.90 16.71; H70 1.16 1.09 15.92; H71 3.11 3.14 14.17; H72 1.74 4.85 15.02; H73 2.04 4.03 16.57; H74 0.43 3.94 15.80", "the path's end": "W49 3.66 5.17 12.63; W52 4.58 2.59 12.62; W60 -0.92 2.57 12.63; W64 1.82 2.58 12.78; C65 1.90 1.27 15.76; N66 1.93 2.58 15.08; C67 1.03 3.52 15.79; H68 2.66 0.61 15.32; H69 2.11 1.39 16.83; H70 0.92 0.82 15.63; H71 2.87 2.96 15.17; H72 1.16 4.53 15.39; H73 1.25 3.52 16.86; H74 -0.01 3.21 15.63"}, "run_times": ["search for the lowest product with the learned potential PET-MAD and D3(BJ), 2 runs (74 atoms): 82 to 314 s each on 16 vCPUs (AMD EPYC).", "first guesses at the step's saddles with the learned potential PET-MAD and D3(BJ), 2 runs (74 atoms): 258 to 397 s each on 16 vCPUs (AMD EPYC).", "relaxations with a learned potential, and not DFT, 2 runs (64 to 74 atoms): 3 to 40 s each on one shared H100.", "checks of the proposed structures with the learned potential PET-MAD and D3(BJ), 3 runs (74 atoms): 29 to 95 s each on 8 vCPUs (AMD EPYC, Intel Xeon).", "r²SCAN+rVV10 relaxation in our DFT code, with the learned potential PET-MAD choosing the steps, 9 runs (64 to 74 atoms): 97 to 435 s each on 16 vCPUs (AMD EPYC, Intel Xeon).", "r²SCAN+rVV10 single point in our DFT code, with a search for lower electronic states, 12 runs (64 to 74 atoms): 438 to 1,778 s each on 16 vCPUs (AMD EPYC, Intel Xeon).", "r²SCAN+rVV10 relaxation of a molecule in our DFT code, with the learned potential PET-MAD choosing the steps, 3 runs (10 atoms): 24 to 44 s each on 8 vCPUs (AMD EPYC, Intel Xeon).", "r²SCAN+rVV10 single point of a molecule in our DFT code, with a search for lower electronic states, 3 runs (10 atoms): 20 to 26 s each on 8 vCPUs (AMD EPYC, AMD EPYC 9755).", "search for the step's paths with the learned potential PET-MAD and D3(BJ) (74 atoms): 1,022 s on 16 vCPUs (AMD EPYC).", "searches for saddles and their ends with a learned potential, and not DFT, 3 runs (74 atoms): 2 to 129 s each on one shared H100.", "turning groups about their bonds, with no energies: 3 s on 4 vCPUs (AMD EPYC).", "r²SCAN+rVV10 search for saddles and their ends in our DFT code, with the learned potential PET-MAD choosing the steps (74 atoms): 3,149 s on 16 vCPUs (Intel Xeon).", "rev-vdW-DF2 single point of a molecule in our DFT code, with a search for lower electronic states (10 atoms): 14 s on 8 vCPUs (AMD EPYC).", "RPBE single point of a molecule in our DFT code, with a search for lower electronic states (10 atoms): 21 s on 8 vCPUs (Intel Xeon).", "rev-vdW-DF2 single point in our DFT code, with a search for lower electronic states (74 atoms): 283 s on 16 vCPUs (AMD EPYC).", "RPBE single point in our DFT code, with a search for lower electronic states (74 atoms): 340 s on 16 vCPUs (AMD EPYC).", "rev-vdW-DF2 single points on 3 structures in our DFT code, with a search for lower electronic states (74 atoms): 943 s on 16 vCPUs (Intel Xeon).", "RPBE single points on 3 structures in our DFT code, with a search for lower electronic states (74 atoms): 1,569 s on 16 vCPUs (Intel Xeon 6975P-C).", "r²SCAN+rVV10 force constants by finite differences in our DFT code, 4 runs (64 to 74 atoms): 882 to 4,903 s each on 16 vCPUs (AMD EPYC, Intel Xeon).", "r²SCAN+rVV10 force constants by finite differences in our DFT code (10 atoms): 210 s on 8 vCPUs (AMD EPYC 9755)."]}